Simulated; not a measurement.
{"formula": "Y6SeO12", "space_group": "R-3", "property": "point defect", "of": {"defect": "interstitial Y"}, "method": {"name": "r²SCAN supercell at one k-point, searched from several starting structures in PBEsol, relaxed in VASP, given its energies by single points in our DFT code, corrected for its size, and set against HSE06's band edges", "program": "VASP 6.6.1 for the supercells' structures, with our DFT code for their energies, our DFT code for the band edges and the permittivity, and pydefect 0.10.1 for the correction", "known_error": "This sort of defect wasn't checked systematically, but donors' levels deeper than 0.1 eV were 0.4 eV from measured ones on average, and anion vacancies' 0.6 eV; formation energies were 0.5 eV off for Schottky and Frenkel pairs, nearly all in halides, and a like calculation of neutral oxygen vacancies was 0.8 eV off. All those tests but the oxygen vacancies' had VASP's energies for the supercells, and not our DFT code's. The cells weren't relaxed again in our DFT code, which would usually change the energies only slightly. A capture's relaxation and emission peak are more sensitive to that."}, "notes": ["Charges from +3 to +1 were calculated, in a supercell of 76 atoms whose images lie 9.7 Å apart. There, at one mean-value k-point, away from Γ, VASP relaxed eight defect structures with PBEsol, and then, with r²SCAN, the best at each charge that the defect held. A relaxation stops, often at its first step in the second functional, once it is predicted to gain under 4 meV more in the first or 8 meV in the second, and that gain is counted. One that runs out of steps may have up to 50 meV left. The size correction (after Kumagai and Oba) uses a static permittivity of 14.3 to 15.6 by axis.", "By these energies the crystal can't form from O₂ at 1000 K and 1 bar (−1.10 eV for O), so, of the growths that its competing phases allow, the one that needs the least of that gas is taken, whether or not it is the best. These energies put the crystal 8 meV per atom above its competing phases of other formulas, which is within the functional's error, so it is taken as level with them, which narrows the chemical potentials' range or fixes them. From its element at 0 K, whatever else that would form, it costs 8.73 eV less.", "The remaining notes are on the crystal's structure and ground state.", "The gap in r²SCAN is typically 20 to 30% too narrow, by our tests."], "caution": "Some of these results are doubtful; see the notes after them.", "values": {"host_band_gap_eV": 3.92, "stable_charges": [3, 1], "further_charges_may_be_stable": true, "transition_levels": [{"charges": "+3/+1", "above_valence_band_eV": 0.92, "below_conduction_band_eV": 3.0}], "formation_energy_with_fermi_level_at_valence_band_top_eV": {"+3": -0.18, "+2": 0.85, "+1": 1.66}, "formation_energy_with_fermi_level_in_mid_gap_eV": 3.62, "growth_for_these_energies": {"chemical_potentials_from_elements_at_0_K_eV": {"Y": -8.73}, "in_equilibrium_with": ["the phases into which the crystal would decompose, in its place", "solid Y₂O₃ from the Materials Project", "solid Y₂O₂(SeO₄) (structure by analogy)", "solid Y₂(SeO₃)₃ (structure by analogy)"]}, "capture_of_a_carrier": {"charge_before": 3, "captures": "electron", "zero_phonon_line_eV": 2.88, "relaxation_energy_eV": null, "mean_phonon_energy_meV": null, "huang_rhys_factor": null, "classical_barrier_to_nonradiative_capture_eV": null, "emission_peak_if_radiative_eV": null, "emission_width_at_300_K_eV": null}}, "structure": {"cell": {"a": 9.664, "c": 9.29}, "sites": [["Y", "18f", 0.045, 0.2554, 0.6456], ["Se", "3a", 0, 0, 0], ["O", "18f", 0.0337, 0.2266, 0.4033], ["O", "18f", 0.0436, 0.1772, 0.8925]], "relaxed_in": "r²SCAN", "starting_structure": "a guess, made by putting other elements into another crystal's structure, and relaxing or resizing it with learned potentials"}, "ground_state": {"method": "r²SCAN", "program": "our DFT code", "energy_above_hull_meV_per_atom": 8, "magnetic_order": "none"}, "notes_on_the_results": {"notes": ["Aligned by the mean electrostatic potential, HSE06's valence-band top lies 0.77 eV below r²SCAN's, and its conduction-band bottom 0.42 eV above r²SCAN's, whose gap is 2.72 eV with the supercell's settings. Unless it is said below, a deep level stays put while those edges move, so its depth changes by that edge's shift.", "The formation energies and levels are from single points in our DFT code with r²SCAN, at the same k-point, on the structures that VASP relaxed: the perfect cell's and the defect's at charges of +3, +2 and +1. The elements' energies are our DFT code's too, as the chemical potentials are. The structures, the spins, the orbitals that decide which states count, the band masses and the relaxation that follows a capture are VASP's. So are r²SCAN's own gap and band edges above, and the energy by which the perfect crystal traps a carrier, which therefore compares only roughly with the energies here.", "The level (+3/+1) takes more than one electron at once (negative U), and there the charge +2 lies 0.11 eV higher. It isn't known whether the defect can turn negative.", "At a charge of +3, it has 6 O at 2.19 to 2.24 Å. At a charge of +1, it has 6 O at 2.21 to 2.37 Å and 1 Se at 2.63 Å.", "At a charge of +3 the defect can capture an electron from the conduction-band bottom, which frees 2.88 eV. The energy that the atoms then give to phonons is uncertain, since before they move the captured carrier may lie partly in a band, so it isn't given, and nor is what follows from it. Any error in HSE06's gap passes into these energies. This capture is at the level (+3/+2), 1.03 eV above the valence-band top and 2.88 eV below the conduction-band bottom. That isn't among the levels above, since the state at a charge of +2 misses being stable by 0.11 eV where it comes nearest. In that state, with one unpaired electron and 72% of the atoms' spin on three O and one Se, it has 6 O at 2.21 to 2.30 Å and 1 Se at 2.68 Å. The electron is taken from its band's edge, though by this method it first traps itself in this crystal, by perhaps 1.00 eV, which would lower the zero-phonon line by as much.", "These further numbers aren't settled. With a calculated band mass of 1 free-electron masses, a hydrogen-like model would bind the electron at a charge of 0 by roughly 0.059 eV.", "No charge more negative than +1 was calculated. The defect may rearrange again to take more carriers, so which of those are stable isn't known.", "These numbers aren't settled, and are only for information. With the Fermi level at the valence-band top, the formation energy came out at 5.51 eV or less at a charge of 0. A bound isn't a run's energy, but that of the next charge with a weakly bound carrier added.", "With the Fermi level less than 0.06 eV above the valence-band top its energy is below zero, so it would form until it had pushed the Fermi level back.", "The size correction reaches 1.6 eV, so the energy at a charge of +3 is less sure. Each charge's spin was chosen at a k-point that splits degenerate levels, and in PBEsol unless another came close there, so a higher one may be the true one. Only its likeliest places were calculated, so a lower one may have been missed. Only the nearest neighbours are listed, so longer bonds may be left out. Where Y has a partly filled d shell, its levels are less sure, since r²SCAN misplaces such a shell. HSE06 often makes so wide a gap too narrow, by a few tenths of an eV or, in the widest, by over 2 eV, so levels may lie further from one edge or both than is given, and one just inside the true gap may be missed. The edges' error also passes into the formation energies of charged states, and of those with a shallow or localised carrier."]}, "run_times": {"this_property": ["Our DFT code, r²SCAN single point (19 atoms, 54 k-points): 7 s on 4 vCPUs (Intel Xeon).", "Our DFT code, HSE06 single point with band energies (19 atoms, 54 k-points, bands at 1 k-point): 68 s on 16 vCPUs (Intel Xeon).", "Our DFT code, r²SCAN single point with band energies (19 atoms, 100 k-points, bands at 4 k-points): 12 s on 4 vCPUs (Intel Xeon).", "Our DFT code, r²SCAN DFPT Γ-point phonons, permittivity and Born charges with their ground state (19 atoms, 81 k-points, further k-points of its own for the field's response): 54 s on 16 vCPUs (AMD EPYC).", "pydefect, finite-size charge corrections, 13 runs: 2 to 5 s each on 4 vCPUs (AMD EPYC), summing to 37 s.", "Our DFT code, r²SCAN single point, 4 runs (1 k-point): from 21 s (77 atoms, charged cell) to 45 s (77 atoms, spin-polarised, charged cell) on 4 vCPUs (Intel Xeon), summing to 2.0 min.", "Its runs, timed or not, include those on the perfect crystal, and any on an element, but not those behind its hull of competing phases."]}}